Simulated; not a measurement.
{"formula": "In4As3P", "space_group": "P-43m", "property": "point defect", "of": {"defect": "Ni on In's site"}, "method": {"name": "HSE06 supercell at one k-point, with the atoms relaxed from where r²SCAN+rVV10 left them after a search in PBEsol, and corrected for its size", "program": "VASP 6.6.1, with our DFT code for the band gap and the permittivities, and pydefect 0.10.1 for the correction", "known_error": "Twelve levels of V to Ni in five semiconductors, none an oxide or halide, lay 0.2 eV too near the valence band on average and up to 0.75; those tests had no relaxation in the hybrid."}, "notes": ["Charges from +3 to −3 were calculated, in a supercell of 48 atoms whose images lie 10.4 Å apart. There, at one mean-value k-point, away from Γ, VASP relaxed 38 defect structures with PBEsol, and then, with r²SCAN+rVV10, the best at each charge that the defect held. A relaxation stops, often at its first step in the second functional, once it is predicted to gain under 4 meV more in the first or 8 meV in the second, and that gain is counted. One that runs out of steps may have up to 50 meV left. The size correction (after Kumagai and Oba) uses a static permittivity of 13.9, from our DFT code's perturbation theory with r²SCAN. That functional gives this crystal a direct gap of only 0.37 eV, so the permittivity is a rough one, from a coarse k-mesh that avoids the points of high symmetry.", "Where Ni has a partly filled d or f shell, its levels are less sure, since its starting structures and spins come from semilocal functionals, and a hybrid too can misplace such a shell.", "Only the nearest neighbours are listed, so longer bonds may be left out."], "caution": "Some of these results are doubtful; see the notes after them.", "structure": {"cell": {"a": 6.032}, "sites": [["In", "4e", 0.246, 0.246, 0.246], ["As", "3c", 0, 0.5, 0.5], ["P", "1a", 0, 0, 0]], "relaxed_in": "r²SCAN+rVV10", "starting_structure": "an ordered model of a disordered alloy, made by putting other elements into a structure from the Materials Project or the Crystallography Open Database and relaxing it with the learned potential PET-OMat"}, "values": {"host_band_gap_eV": 0.65, "stable_charges": [0, -1], "further_charges_may_be_stable": true, "transition_levels": [{"charges": "0/-1", "above_valence_band_eV": null, "below_conduction_band_eV": null}]}, "ground_state": {"method": "r²SCAN+rVV10", "program": "our DFT code", "energy_above_hull_meV_per_atom": 3, "magnetic_order": "none"}, "notes_on_the_results": {"notes": ["VASP then relaxed the perfect cell and seven of the defect's structures in HSE06, on the same lattice but without dispersion forces. The perfect cell's atoms hardly moved. The valence-band top is the perfect cell's highest level, moved by r²SCAN's step from its k-point to the true top, and the gap of 0.7 eV is HSE06's by our DFT code.", "With r²SCAN+rVV10, VASP also ran the states that are stable or nearly so in a larger supercell, of 96 atoms whose images lie 14.8 Å apart, but at a charge of +1, a carrier that was held in the first cell didn't stay localised there. So they all keep the first cell's energies, of which that state's is less sure than usual.", "As the Fermi level rises through the gap, the defect's charge goes from 0 to −1. (0/−1) isn't settled: at a charge of 0, a further hole may well be held like the one before it, but this method can't show by how much. It isn't known whether the defect can turn positive.", "Counting from the valence-band top, the study from r²SCAN+rVV10's energies, in the same gap, has (0/−1) at 0.27 eV.", "At a charge of −1, with two unpaired electrons and 86% of the atoms' spin on one Ni, it has 1 P at 2.35 Å and 3 As at 2.43 to 2.47 Å, where In had 1 P at 2.57 Å and 3 As at 2.63 Å.", "The defect's own relaxation in HSE06 gained 0.01 eV at +3, 0.05 eV at +2, 0.06 eV at +1, 0.05 eV at 0, 0.05 eV at −1, 0.13 eV at −2 and 0.01 eV at −3.", "These further numbers aren't settled. By HSE06's own states, at +3, +2, +1, 0, −1, −2 and −3, (0/−1) lies 0.04 eV inside the valence band.", "Another form of this crystal is 1 meV per atom lower, so this one may be unstable to a distortion that this supercell can't hold.", "The remaining notes are on the crystal's structure and ground state.", "In r²SCAN+rVV10, a gap as narrow as this crystal's is often half the real one, or less."]}, "run_times": {"this_property": ["Our DFT code, r²SCAN single point, 2 runs (8 atoms): 6 s (54 k-points) and 9 s (256 k-points) on 4 vCPUs (AMD EPYC).", "Our DFT code, r²SCAN single point with band energies, 4 runs (8 atoms, 5×5×5 k-mesh): from 6 s (bands at 2 k-points) to 11 s (bands at 4 k-points) on 4 vCPUs (AMD EPYC), summing to 37 s.", "Our DFT code, HSE06 single point with band energies (8 atoms, 5×5×5 k-mesh, bands at 2 k-points): 53 s on 16 vCPUs (AMD EPYC).", "Our DFT code, r²SCAN DFPT permittivity and Born charges with their ground state (8 atoms, 54 k-points): 2.2 min on 4 vCPUs (AMD EPYC).", "Our DFT code, r²SCAN DFPT Γ-point phonons with their ground state (8 atoms, 54 k-points): 11 min on 4 vCPUs (AMD EPYC).", "pydefect, finite-size charge corrections, 48 runs: 1 to 3 s each on 4 vCPUs, summing to 1.7 min.", "Its runs, timed or not, include those on the perfect crystal, and the semilocal search for the defect's structures."]}}